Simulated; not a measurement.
{"material": "amorphous Si₆₀Zn₄₀ oxide", "family": "silicate glasses and oxynitrides", "design": {"base": "Zn", "second": "Si", "second_percent": 60, "third": null, "third_percent": 0, "fourth": null, "fourth_percent": 0, "nitrogen": 0}, "nominal_atomic_percent": {"O": 61.54, "Si": 23.08, "Zn": 15.38}, "method": "One cell of this glass, which learned potentials quenched from the melt and DFT then relaxed. One cell's values scatter about the glass's. Springs kept the hot anions from pairing. So fast a quench leaves more disorder than a real glass has, and the composition may really crystallise or unmix. VASP then calculated the cells in r²SCAN+rVV10 at one k-point, without spin. A cell counts as relaxed if no force is over 0.15 eV/Å. A learned potential proposes how the ions follow a strain or a field, and directions in which it slides are pinned. That can leave one cell's modulus a fifth too high. The moduli are Voigt's averages, an upper bound. Neighbours are counted within 1.32 times the cation's usual distance to its three nearest anions, and their means are over the cations. The mean bond length averages each kind of bond's median. The formation energy is from the elements' crystals and molecules, whose runs had their own cutoff and k-meshes, with no correction. The electrons' responses are plain r²SCAN's. The spectrum is of independent electrons on a finer mesh, with the empty bands raised by HSE06's shift. Tauc's line is fitted where α is 30,000 to 200,000 per cm, and no gap is given where it ends well below the cells' lowest transitions. The index is at 633 nm, from ε∞ in a finite field, with that spectrum's dispersion.", "check_against_measurements": {"summary": "Against measurements on dense films and bulk glasses of oxides and oxynitrides, this method's mean error, and its root-mean-square error in a change, were: density 1% low and 5% (45 cases); Young's modulus 18% low and 21% (29 cases); index 1% high and 3% (34 cases); dielectric constant κ 3% low and 37% (76 cases); Tauc gap 13% low and 23% (31 cases, and 1 with no value). Over amorphous materials of all sorts, they were 1% high and 2% for 50 bond lengths, and 1% high and 13% for 53 coordination numbers. No formation energy or thermal conductivity was compared.", "properties": {"density": {"bar": "met", "least_change_taken_as_resolved": "12%"}, "Young's modulus": {"bar": "missed, with an error in a change of 21% (23% among films), against a bar of 11% and 64% for predicting no change", "least_change_taken_as_resolved": "26%"}, "refractive index": {"bar": "missed, with an error in a change of 4.1% among films, against a bar of 3.5% and 19% for predicting no change", "least_change_taken_as_resolved": "7%"}, "dielectric constant κ": {"bar": "missed, with an error in a change of 37% (45% among films), against a bar of 15% and 90% for predicting no change", "least_change_taken_as_resolved": "57%"}, "Tauc gap": {"bar": "missed, with an error in a change of 23%, against a bar of 9% and 39% for predicting no change", "least_change_taken_as_resolved": "26%"}, "mean bond length": {"bar": "missed, with an error in a change of 2.7% among films, against a bar of 2% and 22% for predicting no change", "least_change_taken_as_resolved": "4%"}, "mean coordination number": {"bar": "missed, with an error in a change of 13% (15% among films), against a bar of 10% and 69% for predicting no change", "least_change_taken_as_resolved": "17%"}}}, "atoms_in_the_cell": {"O": 62, "Si": 23, "Zn": 16}, "density_g_per_cm3": 3.172, "youngs_modulus_gpa": 61.452, "mean_coordination": 4.026, "mean_bond_length_angstrom": 1.772, "formation_energy_ev_per_atom": -2.494, "static_dielectric_constant": 6.837, "refractive_index": 1.595, "bulk_modulus_gpa": 41.678, "shear_modulus_gpa": 24.497, "electronic_dielectric_constant": 2.505, "hse06_gap_between_levels_at_gamma_ev": 4.585, "failures": [], "structure_from_the_learned_potential": {"cubic_cell_side_angstrom": 11.323, "positions_angstrom": {"O": [[5.571, 4.731, 9.378], [0.043, 0.079, 7.467], [7.397, 11.274, 9.956], [6.805, 2.262, 0.221], [2.121, 1.097, 8.968], [6.798, 10.247, 4.647], [5.465, 7.322, 8.785], [0.61, 10.489, 9.886], [4.749, 9.994, 8.721], [0.939, 2.242, 4.468], [2.444, 2.656, 0.783], [5.249, 3.3, 2.103], [0.795, 5.331, 8.415], [9.642, 10.881, 11.158], [3.113, 5.898, 1.722], [11.298, 2.819, 2.152], [6.898, 4.744, 0.664], [3.856, 8.28, 1.173], [3.305, 3.524, 3.934], [10.87, 0.402, 3.142], [3.597, 6.271, 10.464], [8.294, 6.932, 0.907], [1.014, 4.822, 3.93], [6.842, 0.469, 2.422], [3.303, 10.939, 0.711], [0.408, 7.823, 2.444], [9.031, 6.408, 9.645], [4.691, 1.646, 9.612], [6.157, 6.549, 2.512], [4.744, 2.473, 6.589], [6.437, 0.374, 6.813], [5.702, 9.943, 0.243], [8.711, 4.92, 4.593], [2.186, 9.92, 7.934], [1.792, 3.907, 6.22], [7.257, 5.396, 6.949], [2.954, 4.127, 8.513], [7.916, 3.284, 2.515], [3.893, 11.265, 6.588], [5.075, 6.216, 5.944], [8.848, 7.166, 5.964], [8.103, 8.789, 10.387], [1.609, 7.556, 0.087], [0.427, 1.158, 0.205], [10.45, 7.949, 11.286], [0.383, 9.894, 1.077], [9.626, 2.537, 4.264], [4.854, 10.063, 2.774], [9.886, 4.875, 6.83], [3.173, 7.198, 4.369], [0.382, 3.87, 11.093], [6.848, 3.175, 4.898], [9.629, 8.854, 4.118], [5.155, 0.866, 4.458], [10.633, 9.036, 6.576], [3.965, 8.575, 6.521], [5.937, 6.889, 11.16], [2.611, 6.333, 6.841], [0.007, 6.977, 5.168], [7.053, 9.1, 7.04], [9.438, 10.134, 8.629], [8.873, 10.978, 6.259]], "Si": [[0.389, 8.233, 0.918], [3.705, 7.079, 5.915], [8.259, 3.408, 4.082], [8.991, 7.43, 10.855], [8.668, 10.287, 9.999], [5.166, 6.176, 9.876], [2.034, 4.961, 7.441], [3.055, 6.991, 0.514], [10.97, 1.924, 3.494], [6.728, 3.342, 1.434], [1.257, 11.112, 8.535], [4.376, 9.877, 1.187], [5.062, 0.945, 6.106], [7.351, 10.383, 6.172], [10.093, 10.417, 7.185], [3.728, 9.867, 7.473], [11.269, 10.985, 11.264], [6.818, 6.306, 1.096], [1.831, 3.586, 4.599], [5.972, 11.02, 3.487], [0.773, 2.663, 0.752], [8.601, 5.576, 6.114], [10.127, 8.04, 5.379]], "Zn": [[10.286, 5.643, 8.589], [10.685, 9.919, 3.096], [5.81, 4.312, 6.297], [1.702, 4.434, 9.979], [4.447, 6.981, 2.984], [10.956, 5.068, 5.221], [5.819, 3.101, 10.144], [6.432, 7.298, 7.067], [6.782, 0.306, 0.542], [5.143, 2.807, 3.94], [5.833, 0.25, 8.892], [3.366, 3.945, 1.92], [5.933, 8.846, 9.959], [3.458, 2.288, 8.168], [1.342, 6.786, 3.712], [3.137, 1.075, 10.863]]}}, "structure_relaxed_by_dft": {"cubic_cell_side_angstrom": 11.201, "positions_angstrom": {"O": [[5.503, 4.625, 9.268], [0.023, 0.164, 7.276], [7.279, 11.133, 9.74], [6.938, 2.185, 0.18], [2.109, 1.098, 8.812], [6.629, 10.098, 4.606], [5.364, 7.227, 8.713], [0.565, 10.397, 9.691], [4.619, 9.912, 8.609], [1.106, 2.154, 4.405], [2.457, 2.534, 0.795], [5.307, 3.221, 2.006], [0.757, 5.355, 8.376], [9.486, 10.792, 10.972], [3.105, 5.756, 1.716], [11.2, 2.696, 2.137], [7.067, 4.659, 0.69], [3.824, 8.147, 1.184], [3.383, 3.576, 3.911], [10.69, 0.331, 3.302], [3.473, 6.13, 10.342], [8.144, 6.997, 0.978], [1.0, 4.719, 3.816], [6.79, 0.443, 2.379], [3.205, 10.739, 0.597], [0.445, 7.942, 2.487], [8.896, 6.241, 9.666], [4.65, 1.673, 9.515], [6.112, 6.323, 2.587], [4.65, 2.506, 6.508], [6.341, 0.426, 6.716], [5.66, 9.789, 0.239], [8.578, 4.911, 4.569], [2.092, 9.799, 7.737], [1.749, 3.929, 6.146], [7.126, 5.292, 6.969], [2.943, 4.184, 8.415], [7.955, 3.128, 2.55], [3.804, 11.188, 6.457], [4.99, 6.132, 5.864], [8.703, 7.076, 6.07], [7.991, 8.676, 10.191], [1.561, 7.438, 0.142], [0.34, 1.261, 0.039], [10.307, 7.933, 0.006], [0.404, 9.901, 1.006], [9.705, 2.637, 4.355], [4.73, 9.984, 2.727], [9.737, 4.707, 6.808], [3.08, 7.116, 4.3], [0.513, 3.993, 11.062], [6.85, 3.063, 4.928], [9.382, 8.645, 4.045], [5.073, 0.909, 4.355], [10.567, 8.962, 6.387], [3.968, 8.526, 6.369], [5.784, 6.684, 11.129], [2.522, 6.369, 6.792], [11.088, 6.764, 5.1], [6.941, 9.045, 7.038], [9.364, 10.002, 8.446], [8.75, 10.88, 6.106]], "Si": [[0.389, 8.251, 0.919], [3.636, 7.026, 5.834], [8.241, 3.35, 4.114], [8.864, 7.368, 10.779], [8.559, 10.167, 9.79], [5.08, 6.058, 9.782], [1.968, 4.978, 7.377], [3.015, 6.882, 0.552], [10.946, 1.859, 3.52], [6.826, 3.24, 1.409], [1.22, 11.026, 8.351], [4.305, 9.744, 1.148], [4.971, 0.991, 5.992], [7.227, 10.287, 6.101], [9.993, 10.329, 7.002], [3.646, 9.787, 7.327], [11.11, 10.939, 11.054], [6.764, 6.186, 1.149], [1.891, 3.567, 4.539], [5.869, 10.909, 3.428], [0.798, 2.674, 0.727], [8.47, 5.474, 6.135], [9.941, 7.886, 5.319]], "Zn": [[10.117, 5.499, 8.552], [10.592, 9.719, 3.153], [5.654, 4.247, 6.365], [1.816, 4.726, 9.986], [4.409, 6.762, 3.027], [10.753, 4.826, 5.106], [5.884, 3.033, 10.055], [6.361, 7.225, 6.994], [6.777, 0.24, 0.498], [5.207, 2.861, 3.877], [5.718, 0.284, 8.725], [3.412, 3.825, 1.86], [5.844, 8.794, 9.777], [3.398, 2.355, 8.106], [1.246, 6.69, 3.683], [3.106, 1.043, 10.691]]}}, "run_times": ["melt and quench on the learned potential PET-MAD-S 1.6 (with VASP's single points, to correct its pressure), 6 runs (99 to 101 atoms): 1,530 to 3,517 s each on 16 vCPUs (AMD EPYC, Intel Xeon).", "r²SCAN+rVV10 relaxation in VASP, 6 runs (99 to 101 atoms): 817 to 1,442 s each on 16 vCPUs (AMD EPYC, Intel Xeon).", "r²SCAN response to a field in VASP, 4 runs (99 to 101 atoms): 726 to 1,351 s each on 16 vCPUs (AMD EPYC, Intel Xeon).", "r²SCAN+rVV10 force constants in VASP, 4 runs (99 to 101 atoms): 968 to 1,471 s each on 16 vCPUs (AMD EPYC, Intel Xeon).", "r²SCAN+rVV10 elastic constants in VASP, 6 runs (99 to 101 atoms): 1,432 to 2,009 s each on 16 vCPUs (AMD EPYC, Intel Xeon).", "HSE06 levels in VASP, 4 runs (99 to 101 atoms): 157 to 214 s each on 16 vCPUs (AMD EPYC, Intel Xeon).", "r²SCAN optical spectrum in VASP, 4 runs (99 to 101 atoms): 769 to 1,640 s each on 16 vCPUs (AMD EPYC, Intel Xeon)."]}